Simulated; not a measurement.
{"formula": "Cs2Li2PuO6", "space_group": "R-3m", "property": "orbital make-up of the electronic states", "method": {"name": "r²SCAN, with Löwdin's projections of the states", "program": "our DFT code", "known_error": "In our tests on 61 crystals, our DFT code and VASP agreed within 0.05 eV on a centre and 1 point on a share nine times in ten, but another choice of orbitals often changes a share by 10 to 60% of itself, and typically moves a centre by 0.1 eV, or by 0.3 for an early metal's d and 0.7 for a metal's p."}, "notes": ["Our DFT code projects the states on free atoms' orbitals, made orthogonal by Löwdin's method, and our own script averages over energy, so counts and shares are approximate.", "A shell's centre is the mean energy of the middle 80% of its filled states, over all its element's atoms, and its marks are the means around their 10% and 90% points. Its count includes its share of the bonds, so a formally empty shell has one too.", "What a shell has below the lowest energy that is counted, as in the 2s bands of N, O and F, is left out, so its count can be short.", "Energies are from the valence-band top, and states are counted down to −12 eV, or −17 for Cs 5p. A shell may have gaps between its marks, so its centre is a mean and needn't be a level. Weight in a distant band can pull a mark far out, and the centre too.", "In reality the 5f states of Pu are much changed by spin–orbit coupling and by correlation, which are left out, so their figures are only a rough guide.", "The shares of the highest filled and the lowest empty state are means over any states that are degenerate with them. Those within 0.3 eV can differ, since a flatter band nearby can outweigh that state.", "The rest of the states lies in shells that aren't named, such as most elements' outer s, or in no orbital, as between the atoms. Most metals' empty p shells aren't projected on, so their neighbours' counts and shares take in part of that weight.", "The empty d shell of Cs isn't projected on, so the other atoms' shares take in part of that weight.", "The d shell of Pu is wide enough to take in part of the neighbours' states, so its weight in the filled states can be too high.", "These states are calculated without spin–orbit coupling, which would split Cs 5p.", "The remaining notes are on the crystal's structure and ground state.", "The ground state's two gaps alone don't show whether spin–orbit coupling has inverted the bands.", "Where empty 5f levels set the gap, that in r²SCAN can be far narrower than a hybrid functional's, and we haven't tested it against measurement.", "With spin–orbit coupling a gap in r²SCAN is usually too narrow, unless the bands are inverted, so it needn't be nearer the real one than the gap without."], "values": {"filled_shells": {"Cs 5p": {"electrons_per_atom": 5.9, "centre_eV": -6.6, "lower_mark_eV": -7.0, "upper_mark_eV": -5.5}, "Pu 6d": {"electrons_per_atom": 1.7, "centre_eV": -2.98, "lower_mark_eV": -5.3, "upper_mark_eV": -2.5}, "Pu 5f": {"electrons_per_atom": 4.7, "centre_eV": -2.15, "lower_mark_eV": -2.6, "upper_mark_eV": -1.0}, "O 2p": {"electrons_per_atom": 4.7, "centre_eV": -1.7, "lower_mark_eV": -3.2, "upper_mark_eV": -0.2}}, "shares_within_0.3_eV_of_the_valence_band_top_percent": {"O 2p": 88, "Pu 5f": 5, "the rest": 7}, "shares_within_0.3_eV_of_the_conduction_band_bottom_percent": {"Pu 5f": 99, "the rest": 1}, "shares_of_the_highest_filled_state_percent": {"O 2p": 85, "Pu 5f": 7, "the rest": 8}, "shares_of_the_lowest_empty_state_percent": {"Pu 5f": 99, "the rest": 1}}, "structure": {"cell": {"a": 5.979, "c": 18.497}, "sites": [["Cs", "6c", 0, 0, 0.2161], ["Li", "6c", 0, 0, 0.394], ["Pu", "3a", 0, 0, 0], ["O", "18h", 0.1531, 0.8469, 0.0626]], "relaxed_in": "r²SCAN", "starting_structure": "a calculated one from the Alexandria database"}, "ground_state": {"method": "r²SCAN", "program": "our DFT code", "energy_above_hull_meV_per_atom": 107, "magnetic_order": "none"}, "notes_on_the_results": {"notes": ["The highest energy at which Cs 5p holds most of the states is −6.14 eV, and the next band begins 2.75 eV above that."]}, "run_times": {"this_property": ["Our DFT code, r²SCAN single point with density of states (11 atoms, 6×6×6 k-mesh, 11×11×11 k-mesh for the density of states): 25 s on 16 vCPUs (Intel Xeon)."]}}